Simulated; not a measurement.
{"step": "N2O* → N2* + O*", "covered_by": "PF3*, 3 in the cell, or 3.0 a nm²", "face": "Rh(111)", "about": "Part of a network of reactions for the thermal atomic layer deposition of Rh on itself. The slab was cut from the crystal at rev-vdW-DF2's lattice (a = 3.811 Å), and is 6.6 Å thick, with its lowest 50% of atoms held. In rev-vdW-DF2's tests of this slab with Cl, CO and an adatom, a finer k-mesh than the energies' moved an energy of adsorption by up to 0.01 eV (0.6%), a wider cell (where the site was the same) by 0.04 eV (2.1%), and more held layers by 0.06 eV (3.0%), where the percentages are of those energies' mean size. The clean slab has no moment in rev-vdW-DF2, but r²SCAN+rVV10 has a magnetic state that is 3 meV an atom lower, which isn't used.", "method": "Plane-wave PAW DFT in our DFT code. rev-vdW-DF2 made the structures and vibrations, from starts that learned potentials proposed, and r²SCAN+rVV10, optB88-vdW and RPBE are single points on those structures. optB88-vdW is close kin to rev-vdW-DF2, so their agreement shows little. RPBE has no dispersion, so it binds large fragments too weakly, to the slab and to each other. A star marks what is adsorbed. Energies are electronic, with no zero-point energy unless they say so. PET-MAD ran with D3 dispersion. The slab is Rh64, with its lowest 32 atoms held, in a cell of 1.01 nm² by 22.5 Å, with a dipole correction. Its k-mesh is 2×2 shifted for structures and 3×3 shifted for energies, which are extrapolated from a Gaussian smearing of 0.2 eV. Each energy had a search for lower electronic states. rev-vdW-DF2's also tested for a magnet, and the other methods have spin only where it found one. In a bond or a structure the slab's atoms are marked (s) and the layer's (l), and z is from the slab's highest atom under the layer alone. Atoms count as bonded within 1.22 times the sum of their covalent radii plus 0.1 Å, and hollows of different stacking aren't told apart. Wavenumbers are with the slab held still, so by the reduced mass the stretch of a bond to one of its atoms is too low, by up to about half where that atom is much the lighter. The layer is held still too, so the stretch of a heavy atom's bond to one of its light atoms can be several times too low. The layer's copies are spectators, and whatever the equation names is added to them. Every structure has that same count, which stay whole on the slab but are arranged anew, and its energy is taken against the layer alone, as its own search arranged it, which needn't be the lowest way. What is added can squeeze the spectators into the rest of a small cell, which can cost more than on a wide face at this coverage. Only a metal atom that is added, bare or in a complex, may bond to spectators, and not if one of its ligands is their like. Any other bond to one counts as another species, and so as another step. Whether such a layer would form, or last at a process's temperature, isn't tested here. Each reactant and product is at its lowest found, in a cell of its own with the whole layer. But N2O* was sought by landing the free molecule, so a lower form may lie behind a barrier. A path may pass through such a form, and the values still count from the given one.", "the_layer_alone_in_rev-vdW-DF2": {"copies_by_their_bonds": {"P to 1 Rh": 3}}, "search": "The learned potential PET-MAD began 18 scans and 40 guesses with the bonds half made, tried tops in 112 further arrangements of the spectators, and refined the lowest. DFT tried 3 of its lowest paths, and a lower one may exist. Moves between sites, of the spectators too, are taken to be faster than the step.", "known_errors": ["Against 15 barriers of small molecules on Ru, Rh, Ir and NiAl, derived from measurements (three are those of functionals that match molecular beams, one of them RPBE), the mean absolute error was 0.41 eV (46% of the mean size) in rev-vdW-DF2, 0.50 (55%) in r²SCAN+rVV10, 0.35 (39%) in optB88-vdW and 0.16 (18%) in RPBE. On average rev-vdW-DF2 put the 7 from the gas 0.56 eV (77%) too low, the 5 splittings on the surface 0.29 eV (31%) too low and the 3 recombinations 0.28 eV (22%) too high. In rev-vdW-DF2, 29 differences between them of over 0.2 eV (0.87 on average) were 58% off, and 86% had the right sign. So rev-vdW-DF2 missed our pass mark (0.2 eV and 25%, with differences under 50% off and 85% right in sign). RPBE met it. Trends between faces are barely tested. No measured case had a halogen, a precursor or a large ligand, or was on Mo or a silicide.", "That check is of clean faces. Among spectators only two values were checked, water's binding among O on Ru and CO's barrier to burning among O on Rh (with 0.44 of a layer, against the measured 0.5), and the mean absolute error was 0.18 eV (20% of the mean size) in rev-vdW-DF2, 0.33 (37%) in r²SCAN+rVV10, 0.18 (21%) in optB88-vdW and 0.27 (30%) in RPBE. These are too few for a pass.", "A lower arrangement may exist. A fragment that is no step's reactant has seldom had such a start.", "Of 161 random states and tops on covered faces, a search twice as long from another seed found one lower by over 0.1 eV for 29 (18%), by 1.12 eV at most, and only a higher one for 25. It found one for 1 of the 2 that had none.", "In 14 random cases with no spin in the narrower cells, VASP's r²SCAN+rVV10 gave the saddles' heights over their two ends within 0.008 eV of this program's on average (1.0% of their mean size), and 0.04 eV at worst."], "outcome": "The top is a saddle that was converged on DFT's forces, with a negative curvature along its mode. DFT relaxations from its two sides gave the structures before and after it. Those could stop at 0.05 eV/Å, so either may be a shelf and no true minimum.", "top_above_the_reactants_eV": {"covered": {"rev-vdW-DF2": 0.1, "r²SCAN+rVV10": 0.0, "optB88-vdW": 0.04, "RPBE": 0.53, "range": "0.53 eV, 316% of their mean size (0.10 eV without RPBE)"}, "clean": {"rev-vdW-DF2": 0.21, "r²SCAN+rVV10": 0.24, "optB88-vdW": 0.1, "RPBE": 0.17}}, "top_above_the_free_molecule_eV": {"covered": {"rev-vdW-DF2": -0.43, "r²SCAN+rVV10": -0.63, "optB88-vdW": -0.52, "RPBE": 0.52, "range": "1.15 eV, 219% of their mean size (0.20 eV without RPBE)", "signs": "differ, but only by RPBE's"}, "clean": {"rev-vdW-DF2": -0.39, "r²SCAN+rVV10": -0.55, "optB88-vdW": -0.47, "RPBE": 0.39}}, "top_above_the_products_eV": {"covered": {"rev-vdW-DF2": 2.67, "r²SCAN+rVV10": 2.82, "optB88-vdW": 2.69, "RPBE": 2.77, "range": "0.15 eV, 5% of their mean size (0.15 eV without RPBE)"}, "clean": {"rev-vdW-DF2": 2.73, "r²SCAN+rVV10": 2.94, "optB88-vdW": 2.75, "RPBE": 2.74}}, "reaction_energy_eV": {"covered": {"rev-vdW-DF2": -2.57, "r²SCAN+rVV10": -2.82, "optB88-vdW": -2.65, "RPBE": -2.24, "range": "0.58 eV, 23% of their mean size (0.25 eV without RPBE)", "signs": "agree"}, "clean": {"rev-vdW-DF2": -2.52, "r²SCAN+rVV10": -2.7, "optB88-vdW": -2.65, "RPBE": -2.58}}, "rise_of_the_top_from_the_clean_face_eV": {"rev-vdW-DF2": -0.03, "r²SCAN+rVV10": -0.08, "optB88-vdW": -0.05, "RPBE": 0.13, "range": "0.21 eV, of values near zero (0.05 eV without RPBE)", "signs": "differ, but only by RPBE's"}, "entrance": "PET-MAD pressed the molecule through the layer onto the slab and lifted it off in several ways, and DFT relaxed only the highest point of the lowest one or two, with the height of its centre held and springs that keep its bonds from stretching far, which can raise it. A point whose layer then moved by over 0.8 Å is passed over, so the easiest way in may be lower. It lay 4.8 Å from the slab, and at -0.09 eV against the free molecule in rev-vdW-DF2. So no clear barrier over the gas was seen, but the potential may hide one further in.", "rates": {"about": "By transition-state theory, at kT/h over the highest in free energy of the top and the two sides, with no tunnelling, diffusion or count of equivalent paths. Where two fragments meet, a constant is per site, and is to be multiplied by both coverages. The adsorbate's atoms vibrate harmonically on a rigid slab, with imaginary modes and those under 50 cm⁻¹ raised to that, which understates the entropy of what is loosely bound. They leave out the layer's own vibrations and the entropy of its arrangements.", "°C": [200, 300, 400], "forward": {"rev-vdW-DF2_zero_point_change_to_the_top_eV": -0.08, "rev-vdW-DF2_prefactor_over_the_top_at_300_°C_per_s": "6.1e+11", "log10_rate_constant_per_s": {"rev-vdW-DF2": [11.5, 11.6, 11.6], "r²SCAN+rVV10": [12.5, 12.4, 12.3], "optB88-vdW": [12.1, 12.1, 12.1], "RPBE": [6.9, 7.8, 8.4], "range": [5.6, 4.6, 3.9], "range_without_RPBE": [1.0, 0.8, 0.7]}}, "backward": {"rev-vdW-DF2_zero_point_change_to_the_top_eV": -0.04, "rev-vdW-DF2_prefactor_over_the_top_at_300_°C_per_s": "2.2e+12", "log10_rate_constant_per_s": {"rev-vdW-DF2": [-15.7, -10.8, -7.3], "r²SCAN+rVV10": [-17.3, -12.1, -8.4], "optB88-vdW": [-15.9, -11.0, -7.5], "RPBE": [-16.8, -11.7, -8.1], "range": [1.6, 1.3, 1.1], "range_without_RPBE": [1.6, 1.3, 1.1]}}, "from_the_gas": {"about": "Of an ideal gas that is trapped at every collision, and then either leaves or takes this step, on 15 sites a nm². It assumes a free way to where the path begins, which may be a ready hole in the layer, so the real chance may be orders of magnitude lower.", "collisions_per_site_and_s_at_10_Pa": [12000.0, 11000.0, 10000.0], "log10_chance_per_collision_if_the_way_in_is_free": {"rev-vdW-DF2": [0.0, -0.1, -0.2], "r²SCAN+rVV10": [0.0, 0.0, 0.0], "optB88-vdW": [0.0, 0.0, -0.1], "RPBE": [-8.7, -7.7, -7.0], "range": [8.7, 7.7, 7.0], "range_without_RPBE": [0.0, 0.1, 0.2]}}}, "in_rev-vdW-DF2": {"apart": {"N2O*": "N to 1 Rh", "N2*": "N to 1 Rh", "O*": "O to 3 Rh"}, "along_the_path": {"before": {"eV_against_the_top_on_the_structures_mesh": -0.06, "parting_N2–O3_Å": 1.33, "bonded": "N to 1 Rh; O to 1 Rh"}, "top": {"eV_against_the_top_on_the_structures_mesh": 0.0, "parting_N2–O3_Å": 1.43, "bonded": "N to 1 Rh; O to 1 Rh"}, "after": {"eV_against_the_top_on_the_structures_mesh": -2.7, "parting_N2–O3_Å": 3.66, "bonded": "N to 1 Rh; O to 3 Rh"}}, "at_the_top": {"bonds_to_the_slab_Å": {"N1–Rh(s)": [1.98], "O3–Rh(s)": [2.03]}, "own_bonds_Å": {"N1–N2": 1.19, "N2–O3": 1.43}, "bader_charge_e": -0.69, "bader_charges_e": {"N1": -0.25, "N2": 0.13, "O3": -0.56}, "work_function_eV": {"the_layer_alone": 5.61, "with_it": 5.84}, "wavenumbers_cm-1": "199i 101 137 192 362 372 431 639 1583", "to_the_nearest_spectators_Å": ["O3–P(l) 3.19", "O3–F(l) 3.32", "N2–F(l) 3.99"], "structure_Å": "N1 0.00 0.00 1.88; N2 -1.00 0.28 2.47; O3 -2.18 0.68 1.77; Rh(s) 0.31 0.00 -0.07; Rh(s) -2.39 0.00 -0.13; P(l) -5.27 0.01 2.14; F(l) -1.42 3.70 2.91; F(l) -1.50 -3.65 2.91"}}, "run_times": ["a search for a fragment's layers with the learned potential PET-MAD (96 atoms): 1,648 s on 16 vCPUs (AMD EPYC).", "anneals by molecular dynamics, and relaxations with a learned potential, and not DFT (76 atoms): 96 s on one shared H100.", "relaxations with a learned potential, and not DFT (76 atoms): 1 s on one shared H100.", "rev-vdW-DF2 relaxation of a slab in our DFT code, 4 runs (76 atoms): 60 to 144 s each on 16 vCPUs (AMD EPYC).", "rev-vdW-DF2 single point on a slab in our DFT code, with a search for lower electronic states, 3 runs (76 to 79 atoms): 48 to 266 s each on 16 vCPUs (AMD EPYC, Intel Xeon).", "a search for a fragment's poses with the learned potential PET-MAD (67 atoms): 658 s on 16 vCPUs (AMD EPYC).", "a search for a step's saddles with the learned potential PET-MAD, 2 runs (67 to 79 atoms): 852 to 2,497 s each on 16 vCPUs (AMD EPYC, Intel Xeon).", "a search for a fragment's poses among spectators with the learned potential PET-MAD (79 atoms): 450 s on 16 vCPUs (AMD EPYC).", "rev-vdW-DF2 search for a saddle and its ends in our DFT code, with the learned potential PET-MAD choosing the steps (79 atoms): 5,333 s on 16 vCPUs (Intel Xeon).", "r²SCAN+rVV10 single point on a slab in our DFT code, with a search for lower electronic states, 2 runs (76 to 79 atoms): 117 to 159 s each on 16 vCPUs (AMD EPYC).", "optB88-vdW single point on a slab in our DFT code, with a search for lower electronic states, 2 runs (76 to 79 atoms): 39 to 46 s each on 16 vCPUs (AMD EPYC).", "RPBE single point on a slab in our DFT code, with a search for lower electronic states, 2 runs (76 to 79 atoms): 42 to 44 s each on 16 vCPUs (AMD EPYC).", "rev-vdW-DF2 force constants of an adsorbate by finite differences in our DFT code (79 atoms): 357 s on 16 vCPUs (Intel Xeon)."]}